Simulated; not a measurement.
{"formula": "Ag6AlF12", "space_group": "R-3", "property": "electric field gradients and quadrupole couplings", "method": {"name": "r²SCAN", "program": "dft", "known_error": "In our tests on 74 crystals, none a known magnet or with a U, 83 quadrupole couplings lay typically 10% from the measured ones, but small ones can be far off, and in four salts with nearly degenerate d orbitals Fe's Mössbauer splittings were mostly 1.6 to 3 times too large."}, "notes": ["The gradients are for atoms at rest. Vzz is the tensor's principal value of largest size. A coupling is the size of eQVzz/h, for the isotope's tabulated quadrupole moment Q (Stone, IAEA, INDC(NDS)-0833, 2021). A site's number counts its element's sites in the structure's order.", "The gradients are those of the magnetic state, whose order, uneven filling of the orbitals or slight distortion can give a site a gradient or an asymmetry that the structure's symmetry forbids. Where it makes a site's atoms differ, the largest is given. An NQR line leaves out the hyperfine field of that order, which would split it.", "The remaining notes are on the crystal's structure and ground state.", "Without a U, r²SCAN can turn an insulating oxide or halide with moments into a metal.", "r²SCAN can give a metal moments that are too large, or that the real one lacks, and can choose the wrong order."], "caution": "Some of these results are doubtful; see the notes after them.", "values": {"sites": {"Ag": {"Vzz_1e21_V_per_m2": -6.83, "asymmetry": 0.63}, "Al": {"Vzz_1e21_V_per_m2": 0.41, "asymmetry": 0.0, "Vzz_axis": "along c", "isotope": "27Al", "quadrupole_coupling_size_MHz": 1.44, "highest_NQR_line_MHz": 0.433}, "F1": {"Vzz_1e21_V_per_m2": -7.44, "asymmetry": 0.27}, "F2": {"Vzz_1e21_V_per_m2": 5.03, "asymmetry": 0.77}}}, "structure": {"cell": {"a": 9.65, "c": 9.801}, "sites": [["Ag", "18f", 0.0482, 0.2598, 0.6595], ["Al", "3a", 0, 0, 0], ["F", "18f", 0.0328, 0.2224, 0.3948], ["F", "18f", 0.0678, 0.1792, 0.8971]], "relaxed_in": "r²SCAN", "starting_structure": "a calculated one from the Alexandria database"}, "ground_state": {"method": "r²SCAN", "program": "dft", "energy_above_hull_meV_per_atom": 10, "magnetic_order": "ferromagnetic", "kind_of_order_is_decided_in_this_method": false}, "notes_on_the_results": {"notes": ["By Löwdin's projections, Al's p orbital along the axis of Vzz holds 0.37 electrons, and the two across it 0.39 each on average. These counts move charge from anions to cations, so they compare only between sites with like neighbours, and to about 0.03 electron. In our tests an imbalance of under 0.2 electron followed the gradient poorly.", "At Ag, F1 and F2, a coarser mesh of k-points may change the gradient by up to a quarter, or by 0.04 × 10²¹ V/m² where it is small.", "The remaining notes are on the crystal's structure and ground state.", "The magnetic order is undecided, since the lowest states are too close to rank with confidence."]}, "run_times": {"this_property": ["r²SCAN single point with electric field gradients, 2 runs (19 atoms, spin-polarised): 38 s (325 k-points) and 79 s (896 k-points) on 16 vCPUs (AMD EPYC).", "r²SCAN single point (19 atoms, 324 k-points, spin-polarised): 47 s on 16 vCPUs (AMD EPYC).", "Together these used 44 vCPU-minutes."]}}